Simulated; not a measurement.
{"formula": "BaCu2Sn2", "space_group": "P4/nmm", "property": "plasma frequency and Fermi velocity", "method": {"name": "r²SCAN", "program": "The DFT code and BoltzTraP2 26.3.1", "known_error": "In our tests on 28 metals, its plasma frequencies missed the measured ones by 13% in the median and were mostly too high, most of all in the magnets Fe and FeSn, at 1.7 and 2.6 times the measured."}, "notes": ["BoltzTraP2 interpolated the bands from 3780 irreducible k-points. The sums over the Fermi surface are at 300 K, without spin–orbit coupling. The plasma frequency is Drude's, unscreened. All electrons are taken to have one mean free path λ, which isn't calculated. Correlations that make electrons heavier are left out."], "caution": "The crystal's structure or ground state is in some doubt; see the notes after the results.", "structure": {"origin_choice": 2, "cell": {"a": 4.64, "c": 10.922}, "sites": [["Ba", "2c", 0.25, 0.25, 0.2422], ["Cu", "2a", 0.75, 0.25, 0], ["Cu", "2c", 0.25, 0.25, 0.6313], ["Sn", "2b", 0.75, 0.25, 0.5], ["Sn", "2c", 0.25, 0.25, 0.8813]], "relaxed_in": "r²SCAN", "starting_structure": "a calculated one from the Open Quantum Materials Database"}, "values": {"plasma_frequency_eV": 5.02, "rms_fermi_velocity_1e5_m_per_s": 7.11, "resistivity_times_mean_free_path_1e-16_ohm_m2": 14.2, "lowest_plasma_frequency_eV": 3.73, "highest_plasma_frequency_eV": 5.55, "resistivity_times_mean_free_path_along_best_axis_1e-16_ohm_m2": 11.7, "resistivity_times_mean_free_path_along_worst_axis_1e-16_ohm_m2": 24.9}, "ground_state": {"method": "r²SCAN", "program": "dft", "energy_above_hull_meV_per_atom": 65, "magnetic_order": "none"}, "notes_on_the_results": {"notes": ["The plasma frequency is 5.55 eV in the ab plane and 3.73 along c, with a root mean square of 5.02. On their own k-mesh, these sums have 0.45 states per eV and atom at the Fermi level.", "The resistivity times λ is 11.7 × 10⁻¹⁶ Ω m² in the ab plane and 24.9 along c, with a harmonic mean of 14.2.", "The remaining notes are on the crystal's structure and ground state.", "Another structure of this formula, one built by analogy with a form of SrCu₂Sn₂, in space group C2/m, lies 30 meV per atom below the crystal."]}, "run_times": {"this_property": ["r²SCAN single point with band energies (10 atoms, 196 k-points, bands at 40 k-points): 28 s on 4 vCPUs (Intel Xeon).", "r²SCAN single point with band energies, 13 runs (10 atoms, 196 k-points): from 14 s (bands at 720 k-points) to 46 s (bands at 320 k-points) on 16 vCPUs, summing to 6.2 min.", "BoltzTraP2, band interpolation and Boltzmann transport, 5 runs (10 atoms): from 6 s (6 bands, 228 irreducible k-points) to 19 s (5 bands, 1,440 irreducible k-points) on 4 vCPUs (Intel Xeon), summing to 49 s.", "BoltzTraP2, band interpolation and Boltzmann transport (10 atoms, 6 bands, 3,780 irreducible k-points): 94 s on 32 vCPUs (AMD EPYC).", "Together these used 2.6 vCPU-hours."]}}